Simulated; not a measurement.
{"formula": "La3ScO6", "space_group": "R-3", "property": "Seebeck coefficient against doping and temperature", "of": {"carriers": "holes"}, "method": {"name": "Boltzmann equation at a constant relaxation time, on r²SCAN's bands with spin–orbit coupling", "program": "The DFT code and BoltzTraP2 26.3.1", "known_error": "In our only tests with gaps over 1 eV in r²SCAN, on three oxides and TiCoSb, whose gaps reach 2.2 eV, it fell short of all 14 measured coefficients, typically by a third."}, "notes": ["BoltzTraP2 interpolated the bands from 55 k-points that symmetry leaves distinct, and misses further points near the edges by about 4 meV.", "Each mass is that of one parabolic band with as many holes and the same conductivity or Seebeck coefficient.", "The values without an axis are for grains of all orientations side by side.", "While one sign of carrier conducts, the coefficient depends on how the relaxation time changes with energy, and not on its length. The second set of values has scattering in proportion to the density of states, which in doped crystals missed measurements by more, nearly always falling short, and sometimes had the wrong sign.", "Doping only moves the Fermi level in the static crystal's bands, which is crude at 10²¹ per cm³. Phonon drag and polarons are left out, and whether the crystal can be so doped or so heated isn't calculated.", "The remaining notes are on the crystal's structure and ground state.", "The gap in r²SCAN is typically 20 to 30% too narrow, by our tests."], "caution": "Some of these results are doubtful; see the notes after them.", "structure": {"cell": {"a": 10.007, "c": 11.429}, "sites": [["La", "18f", 0.0406, 0.2668, 0.2045], ["Sc", "3a", 0, 0, 0], ["Sc", "3b", 0, 0, 0.5], ["O", "18f", 0.0272, 0.1815, 0.8865], ["O", "18f", 0.0308, 0.2025, 0.4056]], "relaxed_in": "r²SCAN", "starting_structure": "a calculated one from the Materials Project"}, "values": {"net_doping_per_cm3": [1e+18, 1e+19, 1e+20, 1e+21], "seebeck_coefficient_microvolt_per_K": {"300 K": [753, 555, 357, 165], "600 K": [824, 626, 427, 230], "900 K": [863, 665, 466, 269]}, "seebeck_coefficient_with_scattering_by_density_of_states_microvolt_per_K": {"300 K": [698, 500, 303, 117], "600 K": [793, 595, 397, 204], "900 K": [846, 647, 449, 254]}, "seebeck_coefficient_by_axis_microvolt_per_K": {"a": {"300 K": [752, 554, 356, 163], "600 K": [824, 625, 427, 230], "900 K": [866, 668, 470, 273]}, "c": {"300 K": [756, 557, 360, 168], "600 K": [824, 626, 428, 230], "900 K": [858, 660, 461, 263]}}, "conductivity_over_relaxation_time_1e18_per_ohm_m_s": {"300 K": [0.0033, 0.033, 0.33, 2.7], "600 K": [0.0018, 0.018, 0.17, 1.6], "900 K": [0.0012, 0.012, 0.12, 1.2]}, "conductivity_over_relaxation_time_by_axis_1e18_per_ohm_m_s": {"a": {"300 K": [0.0031, 0.03, 0.3, 2.5], "600 K": [0.0016, 0.016, 0.16, 1.4], "900 K": [0.0011, 0.011, 0.11, 1.1]}, "c": {"300 K": [0.0039, 0.039, 0.38, 3.2], "600 K": [0.0021, 0.021, 0.21, 1.9], "900 K": [0.0015, 0.015, 0.15, 1.4]}}, "fermi_level_below_the_valence_band_top_eV": {"300 K": [-0.18, -0.12, -0.06, 0.01], "600 K": [-0.42, -0.3, -0.18, -0.05], "900 K": [-0.67, -0.49, -0.31, -0.12]}, "conductivity_mass_in_electron_masses": {"300 K": [8.4, 8.5, 8.6, 10], "600 K": [16, 16, 16, 18], "900 K": [23, 23, 23, 24]}, "seebeck_mass_in_electron_masses": {"300 K": [7.5, 7.5, 7.4, 7.0], "600 K": [6.5, 6.5, 6.4, 6.2], "900 K": [5.8, 5.8, 5.8, 5.7]}, "highest_power_factor_over_relaxation_time_1e10_W_per_m_K2_s": {"300 K": 7.6, "600 K": 8.5, "900 K": 8.5}, "doping_at_that_power_factor_per_cm3": {"300 K": 7e+20, "600 K": 1e+21, "900 K": 1e+21}, "seebeck_coefficient_at_that_power_factor_microvolt_per_K": {"300 K": 190, "600 K": 230, "900 K": 269}, "gap_of_these_bands_eV": 4.51}, "ground_state": {"method": "r²SCAN", "program": "dft", "energy_above_hull_meV_per_atom": 44, "magnetic_order": "none"}, "notes_on_the_results": {"notes": ["The holes are so heavy that they may hop rather than move in bands, which the calculation assumes.", "The bands have a gap of 4.51 eV, against a gap of 4.52 eV without spin–orbit coupling. r²SCAN puts empty f bands too low and filled ones too high, so these results would be unreliable if the narrow f bands of La lay near a band edge, which this calculation doesn't tell.", "Within 0.3 eV of their top, the valence bands have maxima at a point near k = (0.08, 0.33, 0.1) (6 valleys), at a point near k = (0.32, −0.2, 0.02) (one valley, 0.06 eV lower), at the zone-boundary point k = (0.5, 0.5, 0) (one valley, 0.07 eV lower), at the zone-boundary point k = (0.5, 0.5, 0) (3 valleys, 0.13 eV lower) and further off at other points. Here k is in the reciprocal axes of the conventional cell. Valleys with a barrier of under 15 meV between them count as one.", "The highest power factor is sought among the dopings of 10¹⁷ to 10²¹ per cm³ that give the coefficient the carriers' own sign, and leave the Fermi level within 0.5 eV of the gap. At 600 and 900 K it is still rising at one of those limits.", "The remaining notes are on the crystal's structure and ground state.", "Learned potentials relaxed some other structures of this formula and put them higher, and DFT didn't calculate them, so one may still be lower."]}, "run_times": {"this_property": ["r²SCAN+SOC single point with band energies, 3 runs (20 atoms, 32 k-points): from 10 s (bands at 3 k-points) to 47 s (bands at 58 k-points) on 16 vCPUs (AMD EPYC), summing to 82 s.", "BoltzTraP2, band interpolation and Boltzmann transport (20 atoms, 29 bands, 55 irreducible k-points): 9 s on 4 vCPUs (AMD EPYC).", "BoltzTraP2, band interpolation and search for valleys (20 atoms, 29 bands, 55 irreducible k-points): 3 s on 4 vCPUs (AMD EPYC).", "Together these used 23 vCPU-minutes."]}}